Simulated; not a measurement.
{"formula": "LiInI4", "space_group": "P2_1/c", "property": "refractive index and optical absorption", "method": {"name": "r²SCAN with spin–orbit coupling, by independent particles, with the shift that would give HSE06's gap without the coupling, and without excitons, local fields or phonons", "program": "dft", "known_error": "In our tests it missed 15 measured gaps of compounds of Tl, Pb or Bi by 0.4 eV on average, mostly too low, and eight refractive indices were 4% too high."}, "notes": ["Each transition is smeared by 0.1 eV, which limits how well an onset is placed.", "The onsets share the error of HSE06's gap. In our tests on 31 oxides and halides of Zn, Cd, Ga, In, Ge, Sn or Sb, HSE06's gap was nearly always narrower than the measured one, by 0.55 eV on average.", "The remaining notes are on the crystal's structure and ground state.", "The gap of a halide in r²SCAN+rVV10 is typically 25 to 35% too narrow, by our tests.", "With spin–orbit coupling a gap in r²SCAN+rVV10 is usually too narrow, so it needn't be nearer the real one than the gap without."], "caution": "The crystal's structure or ground state is in some doubt; see the notes after the results.", "structure": {"cell": {"a": 8.254, "b": 7.372, "c": 14.922, "beta": 92.67}, "sites": [["Li", "4e", 0.141, 0.0133, 0.3759], ["In", "4e", 0.3055, 0.1728, 0.6003], ["I", "4e", 0.0557, 0.1708, 0.1898], ["I", "4e", 0.1797, 0.6675, 0.0612], ["I", "4e", 0.3191, 0.169, 0.9359], ["I", "4e", 0.4134, 0.68, 0.7985]], "relaxed_in": "r²SCAN+rVV10", "starting_structure": "a measured one from the Crystallography Open Database"}, "values": {"refractive_index_at_long_wavelengths": 2.09, "electronic_permittivity": 4.36, "refractive_index_at_589_nm": 2.2, "refractive_index_at_589_nm_by_polarisation": {"along b": 2.14, "at 33° from c": 2.19, "at 36° from a": 2.25}, "birefringence_at_long_wavelengths": 0.088, "birefringence_at_589_nm": 0.11, "abbe_number": 11, "onset_of_direct_absorption_at_1_per_μm_eV": 2.93, "onset_above_band_gap_eV": 0.02, "onset_of_direct_absorption_at_10_per_μm_eV": 3.48, "direct_absorption_at_589_nm_per_μm": 0, "efficiency_of_an_ideal_solar_cell_0.5_μm_thick_by_direct_absorption_percent": 5.3}, "ground_state": {"method": "r²SCAN+rVV10", "program": "dft", "energy_above_hull_meV_per_atom": 0, "magnetic_order": "none"}, "notes_on_the_results": {"notes": ["Every transition is moved up by 0.53 eV, which without the coupling would make the least direct gap 3.19 eV, as in HSE06. The coupling narrows r²SCAN's least direct gap by 0.28 eV, to 2.38 eV, which the shift makes 2.91 eV. It narrows r²SCAN's band gap by 0.28 eV, and the same change turns the 3.19 eV in HSE06 into 2.91 eV.", "The polarisations' onsets lie close together: their spread, from where one reaches 1 per μm to where all do, is 0.05 eV.", "Up to 10 eV, the mean ε₂, smoothed by 0.1 eV, has peaks of 2.6 at 4.2 eV, 6.1 at 6.5 eV and 6.9 at 8.2 eV.", "Sunlight (AM1.5G) offers 2.4 mA/cm² above the band gap of 2.91 eV, of which a film 500 nm thick on a mirror, with no reflection at its front, absorbs 2.2. With only the radiative loss of a perfect absorber with that gap, a film's efficiency would be 5.3%.", "Without the coupling, by the same functional and shift, absorption would reach 1 per μm at 3.20 eV, which is 0.01 eV above its band gap of 3.19 eV; the index at 589 nm would be 2.18; the Abbe number would be 13.3; a film's efficiency would be 2.7%.", "The remaining notes are on the crystal's structure and ground state.", "Its volume ends 6% smaller than in the measured structure from which it began, which is beyond the usual error.", "The ground state's band edges weren't searched for again with spin–orbit coupling, so its gap with that may be too wide."]}, "run_times": {"this_property": ["r²SCAN single point (24 atoms, 12 k-points): 33 s on 4 vCPUs (Intel Xeon).", "r²SCAN single point (24 atoms, 48 k-points): 22 s on 16 vCPUs (AMD EPYC).", "r²SCAN single point with band energies, 2 runs (24 atoms, 12 k-points): 18 s (bands at 13 k-points) and 30 s (bands at 43 k-points) on 16 vCPUs (AMD EPYC).", "HSE06 single point with band energies (24 atoms, 12 k-points, bands at 8 k-points): 64 s on 32 vCPUs (AMD EPYC).", "r²SCAN+SOC single point with band energies (24 atoms, 12 k-points, with a search for the band edges over many further k-points): 28 s on 16 vCPUs (AMD EPYC).", "r²SCAN+SOC single point with independent-particle optics (24 atoms, 18 k-points, 144-point k-mesh for the optics, 640 bands): 7.8 min on 16 vCPUs (AMD EPYC).", "r²SCAN single point with independent-particle optics, 2 runs (24 atoms, 320 bands): 53 s (24 k-points, 12-point k-mesh for the optics, k·p interpolation between the k-points) and 88 s (18 k-points, 144-point k-mesh for the optics) on 16 vCPUs (AMD EPYC).", "Together these used 3.7 vCPU-hours."]}}